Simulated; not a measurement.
{"formula": "La2Mg3Sn2", "space_group": "C2/m", "property": "optical response and colour of a metal", "method": {"name": "r²SCAN", "program": "dft", "known_error": "In our tests on 21 metals, its reflectance near 633 nm missed the measured one by 4 percentage points in the median, but by 19 to 28 in copper, TiN and AuAl₂, and in an earlier test by 38 in VN."}, "notes": ["The spectrum is that of independent particles, without local fields or spin–orbit coupling. The free electrons' damping isn't calculated, but taken as 0.1 eV. The transitions between bands are smeared by 0.1 eV, and their lifetimes, which would smooth peaks and dips, are left out.", "A reflectance is a flat surface's at normal incidence, and the colour is that of its mirror reflection in daylight. They and ε are means over polarisations. The film is free-standing and has that mean ε, and the sunlight is AM1.5G. The sphere is far smaller than the wavelength, and a value for a range is a mean over photon energy.", "r²SCAN misplaces the f levels of La, so the transitions from or to them are unreliable.", "The lowest plasmon is taken as the first energy at which ε₁ rises through zero with an ε₂ under 2, or under 5 if that zero is sharp. The strongest peak of energy loss can lie far higher. Over 8 eV ε₁ often grazes zero, so the plasmon can be many eV wide, and another zero could have counted. Its energy hasn't been tested against measurement."], "structure": {"cell": {"a": 11.558, "b": 4.712, "c": 7.618, "beta": 111.56}, "sites": [["La", "4i", 0.3527, 0, 0.2229], ["Mg", "2a", 0, 0, 0], ["Mg", "4i", 0.1087, 0, 0.4306], ["Sn", "4i", 0.3491, 0, 0.7671]], "relaxed_in": "r²SCAN", "starting_structure": "a calculated one from the Alexandria database"}, "values": {"unscreened_plasma_energy_of_free_electrons_eV": 2.69, "least_unscreened_plasma_energy_over_polarisations_eV": 2.27, "polarisation_of_plasmon_and_onset": "in the direction in which the crystal conducts best", "lowest_plasmon_eV": 12.12, "interband_onset_eV": null, "reflectance_percent": {"450 nm": 52, "550 nm": 53, "633 nm": 54, "650 nm": 54}, "permittivity_at_633_nm": {"ε1": 1.8, "ε2": 22}, "interband_ε2": {"0.5 eV": 36, "0.75 eV": 20, "1 eV": 27, "1.25 eV": 24, "1.5 eV": 24, "2 eV": 22, "3 eV": 14, "5 eV": 6.9}, "colour_CIELAB": {"L*": 78, "a*": 1, "b*": 1, "C*": 1}, "sunlight_absorbed_by_an_opaque_piece_percent": 47, "daylight_through_a_10_nm_film_percent": 23, "width_of_hyperbolic_range_eV": 0.0, "absorption_of_a_small_sphere_in_water_um2_per_um3": {"400 to 700 nm": 15, "700 to 1350 nm": 4.5}, "mean_interband_ε2_from_800_to_2500_nm": 25}, "ground_state": {"method": "r²SCAN", "program": "dft", "energy_above_hull_meV_per_atom": 80, "magnetic_order": "none"}, "notes_on_the_results": {"notes": ["The free electrons' plasma energy is 2.69 eV (3.1 at 49° from c, 2.7 along b and 2.3 at 28° from a). The plasmon is given for light polarised in the direction in which the crystal conducts best. That polarisation's ε₁ first rises through zero at 0.61 eV, but with an ε₂ of 31 that is too damped to count as a plasmon. The lowest zero that is sharp, or has little loss, is the plasmon at 12.12 eV.", "Up to 8 eV, the mean ε₂ of the transitions between bands has a local peak of 27 at 1.0 eV. For light polarised in the direction in which the crystal conducts best, the ε₂ of the transitions between bands is already over 1 at 0.3 eV, the lowest energy that is looked at, so no onset is given. A clear window, in which it stays under 1 just above the plasmon, is looked for only where the plasmon lies under 5 eV.", "At 633 nm, by axis, ε is −1.0 + 24i at 52° from c, 0.50 + 20i along b and 5.8 + 22i at 30° from a. Depending on the polarisation, the reflectance runs from 51 to 58%, a contrast of 6 points by the unrounded values.", "The absorption of a small sphere of it in water has no strong, clear peak between 0.5 and 5 eV, but rises to 79 μm² per μm³ by 5 eV. The sphere's plasmon needs ε₁ near −3.5 and a small ε₂.", "From 1.72 eV to 2.68 eV, ε₁ is negative for one polarisation and positive for another, and that is the widest of several such stretches. But to count as hyperbolic it has to be larger in size than ε₂ in both, and no such range is 0.05 eV wide. Within that stretch it comes nearest at 2.28 eV, where ε is −5.4 + 17i at 50° from a and 5.0 + 19i at 28° from c."]}, "run_times": {"this_property": ["r²SCAN single point with independent-particle optics (7 atoms, 360 k-points, 118 bands, k·p interpolation between the k-points): 92 s on 4 vCPUs (AMD EPYC)."]}}